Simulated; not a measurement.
{"formula": "Ag4Zn5Sn", "space_group": "Immm", "property": "plasma frequency and Fermi velocity", "method": {"name": "r²SCAN", "program": "The DFT code and BoltzTraP2 26.3.1", "known_error": "In our tests on 28 metals, its plasma frequencies missed the measured ones by 13% in the median and were mostly too high, most of all in the magnets Fe and FeSn, at 1.7 and 2.6 times the measured."}, "notes": ["BoltzTraP2 interpolated the bands from 1408 irreducible k-points. The sums over the Fermi surface are at 300 K, without spin–orbit coupling. The plasma frequency is Drude's, unscreened. All electrons are taken to have one mean free path λ, which isn't calculated. Correlations that make electrons heavier are left out.", "The remaining notes are on the crystal's structure and ground state.", "r²SCAN puts grey tin, the reference for Sn, about 0.1 eV per atom too far below white tin, the metal (against the real difference in Mehl et al., arXiv:2010.07168). So a metal's formation energy can be about 0.1 eV too high for each Sn atom, as our fit to measured intermetallics also finds, with a wide scatter. That changes its energy above the hull only where elemental Sn is a competing phase."], "structure": {"cell": {"a": 4.273, "b": 8.488, "c": 9.48}, "sites": [["Ag", "4g", 0, 0.2625, 0], ["Ag", "4i", 0, 0, 0.1895], ["Zn", "2b", 0, 0.5, 0.5], ["Zn", "8l", 0, 0.2885, 0.3131], ["Sn", "2c", 0.5, 0.5, 0]], "relaxed_in": "r²SCAN", "starting_structure": "a calculated one from the Alexandria database"}, "values": {"plasma_frequency_eV": 7.1, "rms_fermi_velocity_1e5_m_per_s": 11.0, "resistivity_times_mean_free_path_1e-16_ohm_m2": 11.1, "lowest_plasma_frequency_eV": 7.04, "highest_plasma_frequency_eV": 7.16, "resistivity_times_mean_free_path_along_best_axis_1e-16_ohm_m2": 10.8, "resistivity_times_mean_free_path_along_worst_axis_1e-16_ohm_m2": 11.4}, "ground_state": {"method": "r²SCAN", "program": "dft", "energy_above_hull_meV_per_atom": 79, "magnetic_order": "none"}, "notes_on_the_results": {"notes": ["The plasma frequency is 7.16 eV along b, 7.10 along c and 7.04 along a, with a root mean square of 7.10. On their own k-mesh, these sums have 0.28 states per eV and atom at the Fermi level.", "The resistivity times λ is 10.8 × 10⁻¹⁶ Ω m² along b, 11.1 along a and 11.4 along c, with a harmonic mean of 11.1."]}, "run_times": {"this_property": ["r²SCAN single point with band energies, 8 runs (10 atoms, 288 k-points): from 7 s (bands at 78 k-points) to 30 s (bands at 704 k-points) on 16 vCPUs (AMD EPYC), summing to 2.8 min.", "BoltzTraP2, band interpolation and Boltzmann transport, 4 runs (10 atoms, 7 bands): from 19 s (78 irreducible k-points) to 29 s (1,408 irreducible k-points) on 4 vCPUs (AMD EPYC), summing to 90 s.", "Together these used 50 vCPU-minutes."]}}